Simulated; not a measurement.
{"formula": "Hg2SnBr2", "space_group": "R-3m", "property": "spin–orbit splittings at the band edges", "method": {"name": "r²SCAN with spin–orbit coupling", "program": "dft", "known_error": "In our tests on 11 semiconductors with no atom heavier than tellurium, r²SCAN's split-off energies were typically 5% under the measured ones (in Carrier and Wei, arXiv:cond-mat/0403409), while its gaps are usually too narrow, and its spin splittings have had only one test against measurement (Sakano et al., arXiv:1205.3005)."}, "notes": ["The bands, and so the gap, were made self-consistent with spin–orbit coupling, with no atom moved.", "The crystal has an inversion, which with time reversal keeps every level twofold, so no band's spins are split.", "Coordinates of k are in the reciprocal axes of the conventional cell.", "The remaining notes are on the crystal's structure and ground state.", "The gap in r²SCAN+rVV10 is typically 20 to 30% too narrow, by our tests."], "values": {"r²SCAN_gap_without_the_coupling_eV": 1.2, "r²SCAN_gap_with_the_coupling_eV": 1.14, "valence_top_at": "zone-boundary point k = (0, 0, 1.5)", "conduction_bottom_at": "zone-boundary point k = (0, 0, 1.5)", "valence_spin_splitting_meV": 0, "valence_spin_splitting_coefficient_α_eV_Å": 0, "conduction_spin_splitting_meV": 0, "conduction_spin_splitting_coefficient_α_eV_Å": 0}, "structure": {"cell": {"a": 4.178, "c": 33.563}, "sites": [["Hg", "6c", 0, 0, 0.1364], ["Sn", "3a", 0, 0, 0], ["Br", "6c", 0, 0, 0.3856]], "relaxed_in": "r²SCAN+rVV10", "starting_structure": "a calculated one from the Alexandria database"}, "ground_state": {"method": "r²SCAN+rVV10", "program": "dft", "energy_above_hull_meV_per_atom": 135, "magnetic_order": "none"}, "notes_on_the_results": {"notes": ["Without the coupling, neither edge is a threefold level that lies clear of the other bands, so no split-off energy is given."]}, "run_times": {"this_property": ["r²SCAN single point, 2 runs (5 atoms): 4 s (64 k-points) and 7 s (338 k-points) on 4 vCPUs (Intel Xeon).", "r²SCAN single point with band energies, 2 runs (5 atoms, 64 k-points): 5 s (bands at 48 k-points) and 5 s (bands at 7 k-points) on 4 vCPUs (Intel Xeon).", "r²SCAN+SOC single point with band energies (5 atoms, 64 k-points, with a search for the band edges over many further k-points): 10 s on 16 vCPUs (Intel Xeon).", "Together these used 4.1 vCPU-minutes."]}}